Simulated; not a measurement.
{"formula": "Cu2MgO4", "space_group": "I4_1/a", "property": "point defect", "of": {"defect": "Al on Mg's site"}, "method": {"name": "DD-RSH-CAM supercell at one k-point, with the atoms held where r²SCAN left them after a search in PBEsol, and corrected for its size", "program": "VASP 6.6.1, with our DFT code for the band gap and the permittivities, and pydefect 0.10.1 for the correction", "known_error": "Seventeen donors' levels were 0.19 eV from measured ones on average, but the six deeper than 0.1 eV were 0.4 off and the worst 1.7."}, "notes": ["Charges from +1 to −1 were calculated, in a supercell of 84 atoms whose images lie 9.7 Å apart. There, at one mean-value k-point, away from Γ, VASP relaxed eleven defect structures with PBEsol, and then, with r²SCAN, the best at each charge that the defect held. A relaxation stops, often at its first step in the second functional, once it is predicted to gain under 4 meV more in the first or 8 meV in the second, and that gain is counted. One that runs out of steps may have up to 50 meV left. The size correction (after Kumagai and Oba) uses a static permittivity of 11 to 24 by axis.", "The remaining notes are on the crystal's structure and ground state.", "In our tests on oxides and fluorides of Cu or Ag that is beyond divalent, the gap in r²SCAN was typically 45 to 65% narrower than HSE06's, which may itself be too wide."], "caution": "Some of these results are doubtful; see the notes after them.", "values": {"host_band_gap_eV": 2.7, "stable_charges": null, "transition_levels": null}, "structure": {"origin_choice": 2, "cell": {"a": 5.368, "c": 9.313}, "sites": [["Cu", "8c", 0, 0, 0], ["Mg", "4b", 0, 0.25, 0.625], ["O", "16f", 0.1569, 0.0468, 0.8272]], "relaxed_in": "r²SCAN", "starting_structure": "a calculated one from the Alexandria database"}, "ground_state": {"method": "r²SCAN", "program": "our DFT code", "energy_above_hull_meV_per_atom": 12, "magnetic_order": "none"}, "notes_on_the_results": {"notes": ["VASP then ran DD-RSH-CAM on two of the defect's structures and on the perfect cell, with the atoms held. Those are the states that were stable in r²SCAN or might become so, and the hybrid hasn't tested any other charge. The valence-band top is the perfect cell's highest level, moved by r²SCAN's step from its k-point to the true top, and the gap of 2.7 eV is DD-RSH-CAM's by our DFT code. DD-RSH-CAM's share of exact exchange falls from 100% at short range to 11% at long range, which is the inverse of the crystal's electronic permittivity, and is half way between at 0.3 Å. In our tests DD-RSH-CAM gives Cu₂O its measured gap, but makes those of CuCl, CuBr and CuI 0.5 to 0.8 eV too wide.", "The defect seems to be neutral at every Fermi level, with no level found in the gap. No positive state was found to be stable in the gap. No negative state was found to be stable in the gap.", "Counting from the valence-band top, the study from r²SCAN's energies, in HSE06's gap of 2.1 eV, has (+1/0) shallow, about 0.12 eV from the conduction-band bottom by a hydrogen-like model.", "At a charge of 0, with one unpaired electron, it has 6 O at 1.96 to 2.06 Å, where Mg had 8 O at 2.19 to 2.33 Å (of which 2 O are now 2.57 Å away), and lies 0.3 Å off the site.", "At a charge of 0, DD-RSH-CAM leaves a force of 1.0 eV/Å, net of any in the perfect cell, on an atom, so that state might gain up to some tenths of an eV by relaxing.", "At a charge of 0 the host's own atoms have taken moments in the hybrid, which the runs without spin lack. That can make it far too stable, so these levels and energies can't be trusted. At a charge of −1 the extra electrons spread widely from each of the search's usual starting structures that settled in PBEsol, whose conduction band lies too low. So four distorted starting structures were relaxed again at a k-point where that band lies 0.20 eV higher. None gave a settled structure with those electrons localised in the gap. A DX centre isn't ruled out.", "In our runs such a defect very seldom keeps an odd electron at every Fermi level, so another stable charge and its level may well have been missed. Only the nearest neighbours are listed, so longer bonds may be left out."]}, "run_times": {"this_property": ["Our DFT code, r²SCAN DFPT permittivity and Born charges with their ground state (14 atoms, 6×6×6 k-mesh, further k-points of its own for the field's response): 14 s on 16 vCPUs (AMD EPYC).", "Our DFT code, RPA@r²SCAN dielectric matrix at one q-point with its ground state (14 atoms, 4 k-points, 1,204 empty bands, 150 eV screening cutoff): 33 s on 16 vCPUs (Intel Xeon).", "Our DFT code, DD-RSH-CAM single point (14 atoms, 5×5×5 k-mesh): 68 s on 16 vCPUs (Intel Xeon).", "Our DFT code, DD-RSH-CAM's screened stand-in single point with band energies (14 atoms, 5×5×5 k-mesh, bands at 1 k-point): 1.7 min on 16 vCPUs (Intel Xeon).", "Our DFT code, r²SCAN single point (14 atoms, 75 k-points): 3 s on 4 vCPUs (AMD EPYC).", "Our DFT code, HSE06 single point with band energies (14 atoms, 5×5×5 k-mesh, bands at 1 k-point): 47 s on 16 vCPUs (Intel Xeon).", "Our DFT code, r²SCAN single point with band energies (14 atoms, 128 k-points, bands at 4 k-points): 4 s on 4 vCPUs (AMD EPYC).", "Our DFT code, r²SCAN DFPT Γ-point phonons, permittivity and Born charges with their ground state (14 atoms, 6×6×6 k-mesh, further k-points of its own for the field's response): 47 s on 16 vCPUs (AMD EPYC).", "pydefect, finite-size charge corrections, 10 runs: 2 s each on 4 vCPUs, summing to 20 s.", "Its runs, timed or not, include those on the perfect crystal, and the semilocal search for the defect's structures."]}}